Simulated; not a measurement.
{"formula": "ScMn3Pt4", "space_group": "Pmma", "property": "relaxed structure and formation energy", "method": {"name": "r²SCAN", "program": "our DFT code", "known_error": "On magnetic metals in our tests, it missed measured formation enthalpies by 0.08 eV per atom and volumes by 2% on average. Its competing phases and elements may have used any of our builds. Put on one zero, their energies agreed within 0.13 meV per atom in nine of ten, but about one magnetic run in fifty ended in another state."}, "notes": ["A learned potential took the relaxation's first steps, and DFT finished it. No distortion of lower symmetry was looked for, except any that an order of spins or orbitals brings, so the crystal may be unstable against one.", "The values with spin–orbit coupling rest on a further run, with no atom moved and the spins started along c. All the others leave it out. In our tests on six compounds, our DFT code and VASP differed by 0.01 eV per atom on average in the coupling's effect on the formation energy.", "The hull is built from a list of measured and predicted phases of these elements, in the same method. Most of those were relaxed by a learned potential and then loosely by DFT, which in a few left the potential's cell as it was.", "In our tests the cohesive energies of 22 transition metals missed by 0.4 eV per atom on average, and a compound carries its elements' errors in proportion.", "The states at the Fermi level are averaged over about 0.1 eV.", "A label such as Mn1 counts that element's sites, in the structure's order.", "The formation energy is relative to hcp Sc (ferromagnetic in r²SCAN, unlike the real metal; the moments lower that metal by about 40 meV per Sc atom), antiferromagnetic δ-Mn (lower in r²SCAN than its usual form) and fcc Pt.", "Our list of phases has no other structure of this formula, so none was compared.", "r²SCAN can give a metal moments that are too large, or that the real one lacks, and can choose the wrong order.", "r²SCAN's large moments on Mn made several metals' volumes over 5% too large in our tests."], "caution": "Some of these results are doubtful; see the notes after them.", "values": {"formation_energy_eV_per_atom": -0.864, "energy_above_hull_meV_per_atom": 40, "cohesive_energy_eV_per_atom": 5.42, "band_gap_eV": 0.0, "states_at_fermi_level_per_eV_per_atom": 0.39, "unenhanced_sommerfeld_coefficient_mJ_per_K2_per_mol_of_atoms": 0.92, "density_g_per_cm3": 13.25, "volume_Å3_per_atom": 15.51, "magnetic_order": "antiferromagnetic", "kind_of_order_is_decided_in_this_method": true, "net_moment_μB_per_formula_unit": 0.0, "formation_energy_with_spin_orbit_eV_per_atom": -0.839, "band_gap_with_spin_orbit_eV": 0.0, "states_at_fermi_level_with_spin_orbit_per_eV_per_atom": 0.39, "dimensions_of_bonding": 3, "is_polar": false, "nearest_neighbours_Å": {"Mn–Pt": 2.69, "Sc–Pt": 2.78}, "neighbours": {"Sc": "8 Pt at 2.78 Å and 4 Mn (2 at 2.89 and 2 at 2.99 Å) [cuboctahedron]", "Mn1": "8 Pt (4 at 2.73 and 4 at 2.74 Å), 2 Sc at 2.89 Å and 2 Mn at 2.93 Å [cuboctahedron]", "Mn2": "8 Pt (2 at 2.69, 4 at 2.76 and 2 at 2.87 Å), 2 Mn at 2.89 Å and 2 Sc at 2.99 Å [anticuboctahedron]", "Mn3": "8 Pt (2 at 2.73 and 6 at 2.74 Å) and 4 Mn (2 at 2.89 and 2 at 2.93 Å) [anticuboctahedron]", "Pt1": "6 Mn (4 at 2.74 and 2 at 2.76 Å), 2 Sc at 2.78 Å and 4 Pt (1 at 2.81, 2 at 2.93 and 1 at 2.96 Å) [cuboctahedron]", "Pt2": "6 Mn at 2.69 to 2.87 Å, 2 Sc at 2.78 Å and 4 Pt (1 at 2.81, 2 at 2.93 and 1 at 2.97 Å) [anticuboctahedron]"}, "lowest_mixture_of_other_formulas": [{"formula": "MnPt", "space_group": "P4/mmm", "share_of_atoms": 0.5, "formation_energy_eV_per_atom": -0.76, "structure_is_from": "the Materials Project"}, {"formula": "ScMnPt2", "space_group": "P4/mmm", "share_of_atoms": 0.5, "formation_energy_eV_per_atom": -1.048, "structure_is_from": "OQMD"}], "energy_above_that_mixture_meV_per_atom": 40}, "structure": {"cell": {"a": 9.154, "b": 5.774, "c": 4.695}, "sites": [["Sc", "2a", 0, 0, 0], ["Mn", "2b", 0, 0.5, 0], ["Mn", "2e", 0.25, 0, 0.4112], ["Mn", "2f", 0.25, 0.5, 0.3888], ["Pt", "4h", 0, 0.2566, 0.5], ["Pt", "4k", 0.25, 0.257, 0.8888]], "relaxed_in": "r²SCAN", "before_relaxation": {"source": "a calculated one from the Alexandria database", "space_group": "Pmma", "cell": {"a": 9.192, "b": 5.809, "c": 4.703}, "sites": [["Sc", "2a", 0, 0, 0], ["Mn", "2b", 0, 0.5, 0], ["Mn", "2e", 0.25, 0, 0.4229], ["Mn", "2f", 0.25, 0.5, 0.4026], ["Pt", "4h", 0, 0.2545, 0.5], ["Pt", "4k", 0.25, 0.2563, 0.9021]]}}, "notes_on_the_results": {"notes": ["In its magnetic order, a distortion shifts atoms by up to 0.03 Å, which is averaged out in the structure that is given."]}, "run_times": {"relaxation_and_ground_state": ["The learned potential PET-OMat, first guess at the structure, which DFT may not use (16 atoms): 5 s on 4 vCPUs (AMD EPYC).", "Our DFT code, r²SCAN single point (16 atoms, 36 k-points, spin-polarised): 31 s on 4 vCPUs (Intel Xeon).", "Our DFT code, r²SCAN single point, 41 runs (spin-polarised): from 8 s (16 atoms, 180 k-points, light settings) to 2.0 min (32 atoms, 192 k-points) on 16 vCPUs, summing to 33 min.", "Our DFT code, r²SCAN relaxation, 6 runs (spin-polarised): from 37 s (16 atoms, 144 k-points, 6 steps) to 2.6 min (32 atoms, 192 k-points, 4 steps) on 16 vCPUs (Intel Xeon), summing to 7.4 min.", "Our DFT code, r²SCAN single point with band energies (32 atoms, 192 k-points, bands at 154 k-points, spin-polarised): 3.6 min on 16 vCPUs (Intel Xeon).", "Our DFT code, r²SCAN single point with density of states (32 atoms, 40 k-points, 320-point k-mesh for the density of states, spin-polarised): 70 s on 16 vCPUs (AMD EPYC).", "Our DFT code, r²SCAN+SOC single point with density of states (32 atoms, 40 k-points, 320-point k-mesh for the density of states): 11 min on 16 vCPUs (Intel Xeon).", "Together these used 15 vCPU-hours."]}}